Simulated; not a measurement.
{"formula": "FePt3", "space_group": "Pm-3m", "property": "pair of antisites", "of": {"defect": "Fe and Pt on each other's sites", "charge": 0}, "method": {"name": "r²SCAN supercell, relaxed in a fixed cell", "program": "dft", "known_error": "It wasn't checked against measurement; in seven tests a larger cell changed it by up to 0.34 eV, and may change it by more where the two atoms aren't neighbours or leave their sites."}, "notes": ["Two nearby atoms of unlike elements, from among Fe and Pt, were exchanged in an antiferromagnetic supercell of 64 atoms that repeats every 11.0 Å, and all atoms were relaxed in the fixed cell.", "The values leave out spin–orbit coupling.", "The remaining notes are on the crystal's structure and ground state.", "A non-collinear magnetic order, of which none was calculated, may be lower.", "r²SCAN can give a metal moments that are too large, or that the real one lacks, and can choose the wrong order."], "caution": "The crystal's structure or ground state is in some doubt; see the notes after the results.", "values": {"energy_to_exchange_two_nearby_atoms_eV": 1.01}, "structure": {"cell": {"a": 3.884}, "sites": [["Fe", "1a", 0, 0, 0], ["Pt", "3c", 0, 0.5, 0.5]], "relaxed_in": "r²SCAN", "starting_structure": "a measured one from the Crystallography Open Database"}, "ground_state": {"method": "r²SCAN", "program": "dft", "energy_above_hull_meV_per_atom": 0, "magnetic_order": "antiferromagnetic"}, "notes_on_the_results": {"notes": ["The cheapest pair is Fe–Pt (2.76 Å), whose exchange takes 1.01 eV.", "The mean distance to the atoms that were nearest to each site goes from 2.75 to 2.77 Å with Pt on Fe's site (11 Pt and 1 Fe, which end at 2.65 to 2.83 Å) and from 2.75 to 2.73 Å with Fe on Pt's site (9 Pt and 3 Fe, which end at 2.65 to 2.89 Å).", "The exchanged atoms' moments: Fe +3.5 μB, against −3.6 on its own site. Each is counted in a sphere whose size follows the atom's shortest bond, so part of a change can come from that. It has a net moment of 9.33 μB.", "A learned potential (PET-OMat) gave DFT its first guesses, and found no other low minimum by pushing the atoms around this pair, leaving aside any in which it goes back. Also relaxed: Fe–Pt (2.74 Å), 0.12 eV higher.", "The remaining notes are on the crystal's structure and ground state.", "Learned potentials relaxed some other structures of this formula and put them higher, and DFT didn't calculate them, so one may still be lower.", "In its magnetic order, a distortion strains the crystal by up to 0.8%, which is averaged out in the structure that is given."]}, "run_times": {"this_property": ["The learned potential PET-OMat, relaxations of a supercell with an antisite pair (64 atoms, 2 defect positions): 21 s on 16 vCPUs (AMD EPYC).", "r²SCAN relaxation in a fixed cell, 4 runs (64 atoms, 16 k-points, spin-polarised): from 1.7 min (4 steps) to 3.2 min (6 steps) on 16 vCPUs (AMD EPYC), summing to 8.7 min.", "r²SCAN single point, 9 runs (spin-polarised): from 12 s (8 atoms, 1,152 k-points) to 11 min (64 atoms, 144 k-points) on 16 vCPUs (AMD EPYC), summing to 28 min.", "r²SCAN single point (8 atoms, 128 k-points, spin-polarised): 10 s on 4 vCPUs (AMD EPYC).", "Together these used 9.8 vCPU-hours.", "Its runs, timed or not, include those on the perfect crystal."]}}